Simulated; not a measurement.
{"property": "XPS core-level shifts at a defect", "host": "4H-SiC", "formula": "SiC", "space_group": "P6_3mc", "defect": "Al on a site of Si next to a vacancy of C", "symbol": "Al_Si–v_C(-1)", "charge": -1, "series": ["Core-level shifts of Al in 4H-SiC", "Core-level shifts of the host's atoms around a guest on a site of Si next to a vacancy of C in 4H-SiC"], "method": "Every value is calculated by DFT, and not measured, in the plane-wave PAW program VASP 6.6.1. The cell has 160 sites, on a lattice from r²SCAN in our DFT code, with one mean-value k-point, a cutoff of 410 eV and the PAW files Al_GW, C and Si_GW. The start is the lowest state of this charge in an earlier search of many sites, shapes and spins, in r²SCAN and HSE06. Its relaxation is in the meta-GGA r²SCAN, as a closed shell. That state's bonds, charges and core levels are used to choose at most three atoms, within 5.5 Å of the defect. On that structure, r²SCAN, the screened hybrid HSE06 and the GGA PBEsol give each one's binding energy as the difference of two total energies (ΔSCF), without and with a whole core hole. Its electron leaves the cell, the valence electrons relax, and the atoms and the other core electrons are held. The hole has no spin, and there is no spin–orbit coupling. Such an energy holds a constant of the PAW file, so only its shift is given, from a reference in the same supercell. Our own code aligns each cell with the perfect one by its far atoms' core levels, and takes out the potential of a charged defect's images, as Kumagai and Oba's point charges (Phys. Rev. B 89, 195205) in the crystal's calculated static permittivity. Bader charges are from critic2, with the smooth valence density summed in the whole density's basins, so they can differ from all-electron ones. The warm-ups start from neutral atoms' density, which in a charged cell draws a harmless warning from VASP's mixer (BRMIX).", "definitions": "A positive shift is to a higher binding energy. It's that between two peaks of one sample, with one Fermi level, in the limit of few defects. A defect that moves the Fermi level also moves all the peaks together, which isn't counted. A charged defect's own potential is counted, with no screening by free carriers or by a nearby defect of the other sign. The initial-state part is from the Kohn–Sham core level in the ground state, and the screening part is the rest, which is negative where the electrons screen the hole better than at the reference. The final state is the one that an SCF with a closed shell reached, and there are no satellites, widths or intensities. Few atoms lie beside a dilute defect, so a shift doesn't show that its peak could be seen. A small v is a vacancy.", "lab_check": "This method missed its lab check, whose mark was a mean miss of 25%. On 36 shifts of a host's atom with one or two known bonds changed, r²SCAN's mean miss was 0.63 eV, or 56% of the measured shifts' mean size (59% in HSE06 and 52% in PBEsol). Of the 34 that were measured at 0.3 eV or more, it gave 33 the right sign and 1 almost no shift, but it gave the smaller shift of Si–H in silicon the wrong sign. All are lines of O, C, Si, Ge or As, so no metal's line was checked, and none was measured at a lone defect in a bulk crystal. They are of the same bond at a surface, at an interface or in a film, where its strain, screening and charge differ. Our shift was too large in 13 of the 14 where our defect was charged (mostly O–H), and too small in 15 of the 22 where it was neutral. On 6 shifts between two forms of a guest, mostly in heavily doped or implanted samples, r²SCAN's mean miss was 2.55 eV (89%), with every sign right. Most of that miss is from two shifts in SiO₂ between forms of opposite charge, which it made about 2.5 times too large.", "known_error": "In our tests in r²SCAN, a cell about twice as large moved 35 shifts at 16 charged defects by a mean 0.02 eV (1.5% of their mean size) and at most 0.08, and 12 shifts at 6 neutral ones by a mean 0.04 eV (6%) and at most 0.15, at a deep defect in silicon. A cutoff of 600 eV with harder PAW files for the light elements moved 20 shifts by a mean 0.01 eV (0.7%). Like atoms' core levels in the perfect cells differ by up to 0.04 eV, and mostly by under 0.01, so a shift of under 0.1 eV means little. Searching 61 defects again, with three times the random moves, found a lower state at 7 of their 183 stable charges (4%).", "notes": ["In the search for starts, another spin was too close to this closed shell to tell which is lower.", "Any electrons in the empty site are counted in its neighbours' Bader charges, and can be shared out unevenly among like atoms, so only their sum is reliable.", "In our tests on a few gas molecules, the frozen core of this PAW file for Al put two Al 2p shifts a mean 0.15 eV (12%) off all-electron ΔSCF's in PySCF.", "In our tests on a few gas molecules, the frozen core of this PAW file for Si made Si 2p shifts about 10% larger than all-electron ΔSCF's in PySCF with bonds to F or Cl, and about 20% with bonds to O."], "lines": [{"line": "Al 2p", "atom": "Al1", "which": "the defect's own Al", "neighbours_in_r²SCAN": "3 C at 1.97 to 2.04 Å", "Bader_charge_in_r²SCAN_e": 2.17, "against": "the line of Al_Si(-1) in the same crystal", "shift_eV": {"r²SCAN": 0.64, "HSE06": 0.71, "PBEsol": 0.65}, "agreement_between_methods": "The three methods agree on the sign. They span 0.07 eV, or 10% of their mean size.", "parts_in_r²SCAN_eV": {"initial_state": 0.96, "screening": -0.32}, "alignment_and_images_included_in_r²SCAN_eV": -0.04, "reference_sites_in_r²SCAN": [{"neighbours": "4 C at 1.97 to 1.98 Å", "Bader_charge_e": 2.29}]}, {"line": "C 1s", "atom": "C6", "which": "the C whose bonds the defect changes most, or one of several such, which is on or near a site of its own, 2.0 Å from the nearest part of the defect", "neighbours_in_r²SCAN": "3 Si at 1.84 to 1.86 Å and 1 Al at 1.97 Å", "Bader_charge_in_r²SCAN_e": -2.77, "against": "the line of C on the same kind of site in the perfect crystal", "shift_eV": {"r²SCAN": -0.99, "HSE06": -0.99, "PBEsol": -0.92}, "shift_from_the_mean_line_of_all_its_sites_eV": {"r²SCAN": -1.01, "HSE06": -1.02, "PBEsol": -0.95}, "agreement_between_methods": "The three methods agree on the sign. They span 0.07 eV, or 7% of their mean size.", "parts_in_r²SCAN_eV": {"initial_state": -0.93, "screening": -0.06}, "alignment_and_images_included_in_r²SCAN_eV": -0.38, "reference_sites_in_r²SCAN": [{"is_this_atom's": true, "share": 0.5, "neighbours": "4 Si at 1.88 to 1.90 Å", "Bader_charge_e": -2.73, "shift_from_the_mean_eV": -0.03}, {"share": 0.5, "neighbours": "4 Si at 1.89 Å", "Bader_charge_e": -2.73, "shift_from_the_mean_eV": 0.03}]}, {"line": "Si 2p", "atom": "Si4", "which": "the Si whose bonds the defect changes most, or one of several such, which is on or near a site of its own, 1.9 Å from the nearest part of the defect", "neighbours_in_r²SCAN": "3 C at 1.88 to 1.94 Å", "Bader_charge_in_r²SCAN_e": 1.53, "against": "the line of Si on the same kind of site in the perfect crystal", "shift_eV": {"r²SCAN": -1.51, "HSE06": -1.5, "PBEsol": -1.33}, "shift_from_the_mean_line_of_all_its_sites_eV": {"r²SCAN": -1.49, "HSE06": -1.48, "PBEsol": -1.31}, "agreement_between_methods": "The three methods agree on the sign. They span 0.18 eV, or 12% of their mean size.", "parts_in_r²SCAN_eV": {"initial_state": -1.03, "screening": -0.48}, "alignment_and_images_included_in_r²SCAN_eV": -0.38, "reference_sites_in_r²SCAN": [{"share": 0.5, "neighbours": "4 C at 1.88 to 1.89 Å", "Bader_charge_e": 2.74, "shift_from_the_mean_eV": -0.02}, {"is_this_atom's": true, "share": 0.5, "neighbours": "4 C at 1.89 to 1.90 Å", "Bader_charge_e": 2.73, "shift_from_the_mean_eV": 0.02}]}], "structure_in_r²SCAN": {"shape": "One Al lies on a 4-fold site of Si, with 3 C at 1.97 to 2.04 Å. A 4-fold site of C is empty, 1.76 Å from the Al. The empty site of C is of kind 1 of 2, which has 4 Si at 1.88 to 1.90 Å in the perfect crystal. The site of Si that holds Al is of kind 1 of 2, which has 4 C at 1.88 to 1.89 Å in the perfect crystal.", "largest_force_eV_per_Å": 0.03, "triplet_above_the_closed_shell_at_this_structure_and_k_point_eV": 0.82, "nearest_and_most_shifted_atoms": {"columns": "atom, x, y and z (Å from the defect's middle), Bader charge (e), and initial-state shift (eV; Al 2p, C 1s and Si 2p) from its own site in the perfect crystal, or for one of the defect's own atoms from its reference", "rows": ["Al1 0.002 0.845 0.238 +2.17 +0.96", "Si2 1.362 -1.795 0.485 +1.92 -0.08", "Si3 -1.375 -1.805 0.492 +1.92 -0.13", "Si4 0.003 -0.719 -2.128 +1.53 -1.03", "C5 -1.602 1.850 -0.296 -2.77 -0.89", "C6 1.605 1.855 -0.296 -2.77 -0.93", "C7 -0.001 0.877 2.282 -2.75 -0.70", "C8 -2.961 -0.860 -0.220 -2.65 +0.02", "C9 2.959 -0.854 -0.218 -2.65 +0.01", "Si10 1.549 1.848 -2.154 +2.74 -0.55", "Si11 -1.549 1.849 -2.156 +2.74 -0.53", "Si12 3.054 0.936 0.377 +2.74 -0.48", "Si13 -3.052 0.930 0.377 +2.74 -0.48", "C14 1.514 -3.521 -0.244 -2.72 -0.18", "C15 -1.524 -1.719 -2.770 -2.72 -0.28", "C16 1.522 -1.714 -2.774 -2.73 -0.31", "C17 -0.001 1.021 -2.846 -2.76 -0.60"]}, "references": {"Al_Si(-1)": "One Al lies on a 4-fold site of Si, with 4 C at 1.97 to 1.98 Å. The site of Si that holds Al is of kind 2 of 2, which has 4 C at 1.89 to 1.90 Å in the perfect crystal."}, "primitive_cell_Å": ["3.0779 0.0000 0.0000", "-1.5390 2.6655 0.0000", "0.0000 0.0000 10.0772"], "supercell_matrix": [[0, 4, 0], [2, -1, -1], [-5, -2, 0]], "nearest_image_Å": 12.3}, "run_times": ["r²SCAN relaxation in VASP, with core levels and a triplet's single point, 2 runs (159 to 160 atoms): 237 to 290 s each on 16 vCPUs (Intel Xeon).", "r²SCAN relaxation of the perfect cell in VASP, with core levels and Bader charges (160 atoms): 369 s on 16 vCPUs (AMD EPYC).", "r²SCAN single point in VASP, and its Bader charges in critic2, 3 runs (159 to 160 atoms): 222 to 369 s each on 16 vCPUs (AMD EPYC).", "r²SCAN single points without a core hole and with each, in VASP, from a semilocal warm-up, 4 runs (159 to 160 atoms): 347 to 848 s each on 16 vCPUs (AMD EPYC, Intel Xeon).", "HSE06 single point without a core hole, in VASP, from a semilocal warm-up, 3 runs (159 to 160 atoms): 513 to 800 s each on 16 vCPUs (AMD EPYC).", "HSE06 single point with a core hole, in VASP, from a semilocal warm-up, 8 runs (159 to 160 atoms): 393 to 755 s each on 16 vCPUs (AMD EPYC, Intel Xeon).", "PBEsol single points without a core hole and with each, in VASP, from a semilocal warm-up, 4 runs (159 to 160 atoms): 165 to 249 s each on 16 vCPUs (AMD EPYC, Intel Xeon).", "PBEsol single point without a core hole, in VASP, from a semilocal warm-up (160 atoms): 72 s on 16 vCPUs (AMD EPYC)."]}